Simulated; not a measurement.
{"formula": "ZnNiO2", "space_group": "R-3m", "property": "effective masses", "method": {"name": "r²SCAN+U without spin–orbit coupling or phonons, as the bare bands' conductivity masses, averaged over each edge's carriers at 300 K", "program": "The DFT code and BoltzTraP2 26.3.1", "known_error": "We have no test on magnets, whose masses depend strongly on the functional and the U."}, "notes": ["A carrier's mass is the harmonic mean over directions.", "The distance to the next band is the least at one k-point, among the states within 0.1 eV of the edge.", "The moments are held in their order, which a real crystal may have lost at 300 K. Another order, even of nearly the same energy, can halve or double a heavy mass.", "These masses can depend strongly on the U, and with the same U two codes differed by a quarter in one of our tests. Real carriers in such a crystal may hop as small polarons, which are left out.", "The remaining notes are on the crystal's structure and ground state.", "In our tests on oxides of divalent Mn or Ni, the gap in r²SCAN with a U was mostly too narrow, by up to 1.8 eV.", "r²SCAN+U can choose the wrong magnetic order, or give one to a crystal that really has none."], "values": {"electron_mass_mₑ": 0.27, "electron_masses_by_direction_mₑ": {"in the ab plane": 0.27, "along c": 0.27}, "electron_density_of_states_mass_mₑ": 0.27, "effective_density_of_conduction_states_at_300_K_per_cm3": 3.5e+18, "distance_to_the_next_conduction_band_of_its_spin_eV": 1.46, "hole_mass_mₑ": 1.6, "hole_masses_by_direction_mₑ": {"in the ab plane": 1.2, "along c": 6.3}, "hole_density_of_states_mass_mₑ": 3.7, "effective_density_of_valence_states_at_300_K_per_cm3": 1.8e+20, "distance_to_the_next_valence_band_of_its_spin_eV": 0.0}, "structure": {"cell": {"a": 2.991, "c": 14.633}, "sites": [["Zn", "3a", 0, 0, 0], ["Ni", "3b", 0, 0, 0.5], ["O", "6c", 0, 0, 0.2488]], "relaxed_in": "r²SCAN+U (U = 2.4 eV on Ni)", "starting_structure": "a calculated one from the Alexandria database"}, "ground_state": {"method": "r²SCAN+U", "program": "dft", "energy_above_hull_meV_per_atom": 61, "magnetic_order": "antiferromagnetic"}, "notes_on_the_results": {"notes": ["Two bands of one spin meet at the valence top.", "The magnetic cell is twice as large as the crystal's primitive cell. That folds the bands, so the next band can be the same one, brought from another wavevector."]}, "run_times": {"this_property": ["r²SCAN+U single point with band energies (8 atoms, 675 k-points, bands at 88 k-points, spin-polarised): 13 s on 4 vCPUs (AMD EPYC).", "r²SCAN+U single point with band energies, 4 runs (8 atoms, 675 k-points, spin-polarised): from 6 s to 10 s (both of those: bands at 320 k-points) on 16 vCPUs (AMD EPYC), summing to 33 s.", "BoltzTraP2, band interpolation and Boltzmann transport (8 atoms, 6 bands, 578 irreducible k-points): 13 s on 4 vCPUs (AMD EPYC).", "Together these used 11 vCPU-minutes."]}}